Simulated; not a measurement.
{"formula": "W4Cr9", "space_group": "R-3m", "property": "Bader charges", "method": {"name": "r²SCAN, with Bader's analysis of the density", "program": "our DFT code", "known_error": "In our tests on over 100 crystals, our DFT code's and VASP's mean charges of an element differed by 0.01 e in the median, and by about 0.3 e at most, in perchlorates, where our DFT code's match a calculation with all the electrons."}, "notes": ["Sites are numbered by element in the order of the structure's list, and are given only where an element's atoms differ by 0.05 e or more.", "A Bader charge is not an oxidation state: in a salt it's usually smaller, and in an alloy it also counts how the atoms share the space.", "Our own script averages the atoms' charges, and gives any maximum of the density on a bond between two like atoms of a non-metal or metalloid to those atoms.", "Electrons between the atoms, as in an electride, count as an atom's unless the density has a maximum there.", "The values leave out spin–orbit coupling.", "The remaining notes are on the crystal's structure and ground state.", "r²SCAN puts the magnetic metals Cr, Fe and Co too low in energy beside many of their compounds, so one that has been made can seem unstable, most of all where that element is among its competing phases.", "r²SCAN can give a metal moments that are too large, or that the real one lacks, and can choose the wrong order."], "structure": {"cell": {"a": 4.733, "c": 26.164}, "sites": [["W", "6c", 0, 0, 0.1671], ["W", "6c", 0, 0, 0.3494], ["Cr", "3a", 0, 0, 0], ["Cr", "6c", 0, 0, 0.4558], ["Cr", "18h", 0.1655, 0.8345, 0.7433]], "relaxed_in": "r²SCAN", "starting_structure": "a calculated one from the Open Quantum Materials Database"}, "values": {"mean_charges_e": {"W": -0.16, "Cr": 0.07}, "charges_of_unlike_sites_e": {"W1": -0.21, "W2": -0.11, "Cr1": 0.02, "Cr2": 0.38, "Cr3": -0.02}, "mean_basin_volumes_Å3": {"W": 17.0, "Cr": 11.2}}, "ground_state": {"method": "r²SCAN", "program": "our DFT code", "energy_above_hull_meV_per_atom": 255, "magnetic_order": "antiferromagnetic"}, "run_times": {"this_property": ["Our DFT code, r²SCAN single point with Bader charges (13 atoms, 578 k-points, spin-polarised): 71 s on 16 vCPUs (AMD EPYC)."]}}